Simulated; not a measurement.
{"defect": "Al in place of Ru", "place": "in the electrode's outer plane at interface 1", "stack": "amorphous HfO₂ between Ru(0001) electrodes", "series": ["The electrode's outermost Ru site at interface 1, in a stack of amorphous HfO₂ between Ru(0001) electrodes, by what takes it", "Al in place of Ru, in a stack of amorphous HfO₂ between Ru(0001) electrodes, by its depth"], "model": "The clean cell has 204 atoms and an area of 95 Å², with sides of 9.8 and 9.8 Å. It repeats the electrode and the oxide with no vacuum, so it's a shorted capacitor with two interfaces, whose outer planes of metal are 19.0 Å apart. The electrode is 5 atomic planes of hcp Ru(0001). It has r²SCAN's lattice. The oxide has its exact formula, with no further oxygen for the electrode. So thin a glass lies partly in layers along the electrodes. The learned potential PET-MAD melted the oxide and cooled it over 19 ps to its bulk's density, with springs that kept the electrode whole and the layers from mixing. r²SCAN took the lowest of 2 such stacks, tried 14 local disturbances on it (none of the last round lowered it by over 0.06 eV), and relaxed its atoms and period. It is one model, and a real interface has many structures. A barrier comes from a straight line through the oxide's inner potentials, extended towards the metal, though in a glass they can bend. ", "method": "Plane-wave PAW DFT, with waves that fade out about a cutoff of 510 eV and end at 561, a shifted 2×2×1 k-mesh and 0.2 eV of Gaussian smearing, extrapolated to none. The meta-GGA r²SCAN relaxed all the atoms. The screened hybrid HSE06, the meta-GGA LAK and the GGA PBEsol are single points on its structures. Each functional's last run had a search for lower electronic states, and a free spin unless a note says otherwise. A hybrid gives the oxide the widest gap of these, and is the least suited to the metal. The learned potential PET-MAD relaxed 11 starts at this site. r²SCAN relaxed 1 of the resulting forms. Before r²SCAN's lowest form was chosen, another learned potential relaxed 64 distortions of the best so far, which gave no new form to try. The lattice is the clean stack's. Every formation energy includes r²SCAN's step to a 4×4×1 mesh, which is −0.08 eV. The oxide's band edges are its bulk's in the same functional, lined up by the potential at its inner atoms. A glass's lie in the tails of its bands. The cell is neutral, so any charge on the defect comes from the electrodes, whose Fermi level sets it. Every value is for this cell's 10.5 × 10¹³ defects per cm², with no correction to a lone defect. Inside the oxide that density favours smaller charges, lowers a positive defect's levels and raises a negative one's. No value has vibrations or temperature.", "known_errors": "Against 10 measured barriers for electrons, in stacks with stoichiometric interfaces, HSE06 was 1.34 eV off on average (42% of their size), mostly too low. That failed our check, as it did no better between like cases than predicting no change. Against 8 measured barriers for electrons, in stacks with oxidised interfaces, HSE06 was 0.80 eV off on average (25% of their size), mostly too low. That failed our check, as it did no better between like cases than predicting no change. A defect's shift of the barrier had the measured sign in 9 of 9 cases in HSE06, as a median over sites, though 7 of those medians were under 0.1 eV. No formation energy or size of a shift was checked. Where this model's barriers differ from a real gate's, a defect inside the oxide can take another charge there, and its energy differs by about its charge times that. In r²SCAN, doubling the cell's area (at one k-point) lowered the formation energies of charged defects inside the oxide by 0.07 to 0.21 eV in HfO₂ (four cases, averaging 3.5% of their mean size) and by 0.4 to 0.5 eV in SiO₂ (three, 23%). It moved two in amorphous Al₂O₃ by −0.1 and +0.7 eV, the second of which had rebuilt the small cell's glass, and two at an interface by up to 0.06 eV. A harder search, from other random starts, agreed within 0.02 eV in 22 of 23 sampled cases, and lowered one O vacancy in a glass by 1.4 eV (23%). Both used only PET-MAD. Further starts from another learned potential lowered 5 of 50 cases by over 0.1 eV, by a median of 0.4 eV (19%) and up to 4.8, and the method says whether this case had those. No search annealed, so a lower form can still be missed, above all in a glass.", "notes": ["With a free spin HSE06 makes a false magnet of this electrode (0.26 μB on its average atom), so its values here have no spin."], "conventions": "A formation energy exchanges atoms with fcc Al and hcp Ru. A solid element has its r²SCAN structure and no spin, and a hybrid's energy for a metal is a doubtful zero. Edges and peaks count from the Fermi level, and the near atoms' places from the defect, with z rising through the oxide from interface 1 to 2. The barrier runs from the Fermi level to the oxide's conduction edge. The bands' shift fades towards a far electrode because the two are shorted. The barrier's shift follows that of the bands back to the nearer interface, and a positive one raises the electrode's effective work function.", "the_site_in_the_clean_stack_in_r²SCAN": [{"atom": "Ru66", "bonds_angstrom": ["Ru 2.54", "Ru 2.57", "Ru 2.58", "Ru 2.64", "Ru 2.66", "Ru 2.69", "Hf 2.69", "Ru 2.74", "Ru 2.74", "Ru 2.75"], "bader_charge": -0.37}], "formation_energy_eV": {"HSE06": -1.43, "LAK": -1.17, "r²SCAN": -1.19, "PBEsol": -1.16}, "electron_barrier_of_the_clean_interface_eV": {"HSE06": 2.34, "LAK": 1.93, "r²SCAN": 1.87, "PBEsol": 1.6}, "shift_of_that_barrier_eV": {"HSE06": -0.08, "LAK": -0.06, "r²SCAN": -0.06, "PBEsol": -0.06}, "agreement_of_the_functionals": {"formation_energy": "the same sign in all, with a spread of 0.27 eV, or 22% of its mean size", "shift_of_the_barrier": "the same sign in all, with a spread of 0.02 eV, or 31% of its mean size"}, "relaxed_structure": {"r²SCAN": {"bonds_angstrom": {"Al205": {"Ru52": 2.51, "Ru53": 2.54, "Ru49": 2.57, "Ru62": 2.67, "Ru69": 2.7, "Ru65": 2.74, "Ru67": 2.75, "Ru63": 2.77, "Ru70": 2.77, "Hf103": 2.88}}, "largest_move_of_a_host_atom_angstrom": {"within 5 Å": 0.11, "beyond": 0.06}, "near_atoms_angstrom": {"Al205": [0.0, 0.0, 0.0], "Ru52": [-0.4, 1.5, -1.97], "Ru53": [-1.14, -1.13, -1.97], "Ru49": [1.53, -0.48, -2.01], "Ru62": [2.59, 0.62, 0.16], "Ru69": [-1.93, 1.87, 0.23], "Ru65": [0.77, 2.62, 0.16], "Ru67": [-0.75, -2.64, 0.2], "Ru63": [1.89, -2.01, 0.26], "Ru70": [-2.67, -0.75, 0.13], "Hf103": [0.19, -0.91, 2.73], "Ru48": [2.24, 2.09, -1.94], "Ru56": [-3.0, 0.82, -1.89], "O168": [1.05, 0.86, 3.41], "Ru50": [0.76, -3.04, -1.92], "O122": [-2.12, 1.79, 2.52], "O120": [-0.69, -2.87, 2.35]}}}, "electrons": {"HSE06": {"oxide_edges_nearest_the_defect_in_the_clean_stack_eV": {"valence": -3.22, "conduction": 2.34}, "bader_charges": {"Al205": 1.43, "Ru52": -0.24, "Ru53": -0.24, "Ru49": -0.21, "Ru62": -0.54, "Ru69": -0.07, "Ru65": 0.01}, "their_changes_from_the_clean_stack": {"Ru52": -0.27, "Ru53": -0.27, "Ru49": -0.24, "Ru62": -0.23, "Ru69": -0.18, "Ru65": -0.12}, "shift_of_the_oxide's_bands_eV_by_distance_from_that_interface": {"4 Å": -0.04, "7 Å": -0.06, "10 Å": -0.05, "12 Å": -0.04, "15 Å": -0.03}}, "LAK": {"oxide_edges_nearest_the_defect_in_the_clean_stack_eV": {"valence": -2.66, "conduction": 1.93}, "bader_charges": {"Al205": 1.44, "Ru52": -0.26, "Ru53": -0.26, "Ru49": -0.22, "Ru62": -0.54, "Ru69": -0.07, "Ru65": 0.03}, "their_changes_from_the_clean_stack": {"Ru52": -0.29, "Ru53": -0.29, "Ru49": -0.26, "Ru62": -0.23, "Ru69": -0.18, "Ru65": -0.11}, "spin_on_the_near_atoms_muB": 0.03, "shift_of_the_oxide's_bands_eV_by_distance_from_that_interface": {"4 Å": -0.03, "7 Å": -0.04, "10 Å": -0.04, "12 Å": -0.03, "15 Å": -0.02}}, "r²SCAN": {"oxide_edges_nearest_the_defect_in_the_clean_stack_eV": {"valence": -2.58, "conduction": 1.87}, "bader_charges": {"Al205": 1.45, "Ru52": -0.25, "Ru53": -0.25, "Ru49": -0.21, "Ru62": -0.53, "Ru69": -0.07, "Ru65": 0.02}, "their_changes_from_the_clean_stack": {"Ru52": -0.28, "Ru53": -0.28, "Ru49": -0.25, "Ru62": -0.23, "Ru69": -0.18, "Ru65": -0.12}, "spin_on_the_near_atoms_muB": 0.0, "shift_of_the_oxide's_bands_eV_by_distance_from_that_interface": {"4 Å": -0.03, "7 Å": -0.04, "10 Å": -0.04, "12 Å": -0.03, "15 Å": -0.02}}, "PBEsol": {"oxide_edges_nearest_the_defect_in_the_clean_stack_eV": {"valence": -2.29, "conduction": 1.6}, "bader_charges": {"Al205": 1.35, "Ru52": -0.23, "Ru53": -0.23, "Ru49": -0.2, "Ru62": -0.48, "Ru69": -0.06, "Ru65": 0.02}, "their_changes_from_the_clean_stack": {"Ru52": -0.26, "Ru53": -0.26, "Ru49": -0.23, "Ru62": -0.21, "Ru69": -0.17, "Ru65": -0.11}, "spin_on_the_near_atoms_muB": 0.0, "shift_of_the_oxide's_bands_eV_by_distance_from_that_interface": {"4 Å": -0.02, "7 Å": -0.04, "10 Å": -0.04, "12 Å": -0.03, "15 Å": -0.02}}}, "run_times": ["search of the defect's forms with the learned potential PET-MAD (204 atoms): 176 s on 16 vCPUs (AMD EPYC).", "relaxation with r²SCAN, 2 runs (204 atoms): 102 to 307 s each on 16 vCPUs (AMD EPYC).", "single point with r²SCAN, 4 runs (204 atoms): 371 to 2,960 s each on 16 vCPUs (AMD EPYC, Intel Xeon).", "relaxations with a learned potential, and not DFT (204 atoms): 5 s on one shared H100.", "single point with HSE06, 3 runs (204 atoms): 61 to 1,235 s each on one H200.", "single point with LAK, 2 runs (204 atoms): 4,002 to 6,884 s each on 16 vCPUs (AMD EPYC, Intel Xeon).", "single point with PBEsol, 2 runs (204 atoms): 479 to 722 s each on 16 vCPUs (AMD EPYC)."]}